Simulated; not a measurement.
{"formula": "La2Au3GaGe4", "space_group": "P-4m2", "property": "optical response and colour of a metal", "method": {"name": "r²SCAN", "program": "dft", "known_error": "In our tests on 21 metals, its reflectance near 633 nm missed the measured one by 4 percentage points in the median, but by 19 to 28 in copper, TiN and AuAl₂, and in an earlier test by 38 in VN."}, "notes": ["The spectrum is that of independent particles, without local fields or spin–orbit coupling. The free electrons' damping isn't calculated, but taken as 0.1 eV. The transitions between bands are smeared by 0.1 eV, and their lifetimes, which would smooth peaks and dips, are left out.", "A reflectance is a flat surface's at normal incidence, and the colour is that of its mirror reflection in daylight. They and ε are means over polarisations. The film is free-standing and has that mean ε, and the sunlight is AM1.5G. The sphere is far smaller than the wavelength, and a value for a range is a mean over photon energy.", "r²SCAN puts the filled d bands of Au too high, so any transitions from them begin too low, in a true metal by some tenths of an eV. r²SCAN misplaces the f levels of La, so the transitions from or to them are unreliable.", "The lowest plasmon is taken as the first energy at which ε₁ rises through zero with an ε₂ under 2, or under 5 if that zero is sharp. The strongest peak of energy loss can lie far higher. Over 8 eV ε₁ often grazes zero, so the plasmon can be many eV wide, and another zero could have counted. Its energy hasn't been tested against measurement."], "values": {"unscreened_plasma_energy_of_free_electrons_eV": 3.24, "least_unscreened_plasma_energy_over_polarisations_eV": 2.49, "polarisation_of_plasmon_and_onset": "across c", "lowest_plasmon_eV": 13.15, "interband_onset_eV": null, "reflectance_percent": {"450 nm": 57, "550 nm": 57, "633 nm": 58, "650 nm": 58}, "permittivity_at_633_nm": {"ε1": -1.6, "ε2": 24}, "interband_ε2": {"0.5 eV": 113, "0.75 eV": 63, "1 eV": 34, "1.25 eV": 26, "1.5 eV": 25, "2 eV": 23, "3 eV": 15, "5 eV": 6.4}, "plasmonic_quality_−ε1/ε2_at_633_nm": 0.07, "colour_CIELAB": {"L*": 80, "a*": 1, "b*": 0, "C*": 1}, "sunlight_absorbed_by_an_opaque_piece_percent": 38, "daylight_through_a_10_nm_film_percent": 20, "width_of_hyperbolic_range_eV": 0.0, "absorption_of_a_small_sphere_in_water_um2_per_um3": {"400 to 700 nm": 14, "700 to 1350 nm": 4.7}, "mean_interband_ε2_from_800_to_2500_nm": 46}, "structure": {"cell": {"a": 4.538, "c": 10.223}, "sites": [["La", "2g", 0, 0.5, 0.2526], ["Au", "1a", 0, 0, 0], ["Au", "2g", 0, 0.5, 0.6256], ["Ga", "1b", 0.5, 0.5, 0], ["Ge", "1c", 0.5, 0.5, 0.5], ["Ge", "1d", 0, 0, 0.5], ["Ge", "2g", 0, 0.5, 0.8703]], "relaxed_in": "r²SCAN", "starting_structure": "a calculated one from the Alexandria database"}, "ground_state": {"method": "r²SCAN", "program": "dft", "energy_above_hull_meV_per_atom": 50, "magnetic_order": "none"}, "notes_on_the_results": {"notes": ["The free electrons' plasma energy is 3.24 eV (3.6 across c and 2.5 along c). The plasmon is given for light polarised across c, where the crystal conducts best. With the transitions between bands, the lowest plasmon lies at 13.15 eV, where that polarisation's ε₁ rises through zero and ε₂, with the free electrons' part, is 0.92.", "For light polarised across c, the ε₂ of the transitions between bands is already over 1 at 0.3 eV, the lowest energy that is looked at, so no onset is given. A clear window, in which it stays under 1 just above the plasmon, is looked for only where the plasmon lies under 5 eV.", "At 633 nm, by axis, ε is −3.3 + 22i across c and 1.8 + 26i along c.", "The absorption of a small sphere of it in water has no strong, clear peak between 0.5 and 5 eV, but rises to 81 μm² per μm³ by 5 eV. The sphere's plasmon needs ε₁ near −3.5 and a small ε₂.", "From 0.56 eV to 2.36 eV, ε₁ is negative for one polarisation and positive for another. But to count as hyperbolic it has to be larger in size than ε₂ in both, and no such range is 0.05 eV wide. Within that stretch it comes nearest at 1.28 eV, where ε is −14 + 27i across c and 12 + 26i along c."]}, "run_times": {"this_property": ["r²SCAN single point with independent-particle optics (10 atoms, 294 k-points, 147-point k-mesh for the optics, 160 bands, k·p interpolation between the k-points): 88 s on 4 vCPUs (AMD EPYC)."]}}